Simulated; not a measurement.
{"formula": "Y5Mg4Zr", "space_group": "P4/mmm", "property": "a calculation that gave no result", "of": {"calculation": "the spins' linear response", "settings": {"transition": "Curie", "functional": "r2SCAN"}}, "method": {"name": "the spins' linear response, for the crystal as relaxed in r²SCAN", "program": "dft"}, "notes": ["The remaining notes are on the crystal's structure and ground state.", "r²SCAN can give a metal moments that are too large, or that the real one lacks, and can choose the wrong order."], "structure": {"cell": {"a": 3.672, "c": 20.656}, "sites": [["Y", "1a", 0, 0, 0], ["Y", "2g", 0, 0, 0.1941], ["Y", "2g", 0, 0, 0.3964], ["Mg", "2h", 0.5, 0.5, 0.0973], ["Mg", "2h", 0.5, 0.5, 0.2934], ["Zr", "1d", 0.5, 0.5, 0.5]], "relaxed_in": "r²SCAN", "starting_structure": "a calculated one from the Alexandria database"}, "ground_state": {"method": "r²SCAN", "program": "dft", "energy_above_hull_meV_per_atom": 40, "magnetic_order": "ferrimagnetic"}, "notes_on_the_results": {"notes": ["The calculation in r²SCAN gave no ordering temperature. The response couldn't be completed, as happens where a moment dies on the finer mesh or the state is unstable, so there are no values."]}, "run_times": {"this_calculation": ["r²SCAN single point (20 atoms, 49 k-points, spin-polarised, light settings): 34 s on 4 vCPUs (AMD EPYC).", "r²SCAN single point with exchange couplings, stopped by an error (20 atoms, 200 k-points, spin-polarised): 27 min on 16 vCPUs (AMD EPYC).", "Together these used 7.3 vCPU-hours."]}}